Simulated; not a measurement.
{"formula": "Fe2InBr6Cl2", "space_group": "P1", "property": "refractive index and optical absorption", "method": {"name": "r²SCAN+U+rVV10 by independent particles, moved to HSE06's gap, without excitons, local fields, phonons or spin–orbit coupling", "program": "dft", "known_error": "We have no test on magnets, and in our tests on 54 other crystals with direct gaps over 1.2 eV, it missed the refractive index measured below the gap by 3% on average."}, "notes": ["In a magnet one shift for all transitions is crude, and those within an ion's own shell, which colour many such crystals, are missing. Local fields would lower the index and the absorption most for light polarised perpendicular to its layers. In our tests on four layered semiconductors, that index less the one within the layers was 0.2 to 0.6 too high, so a large birefringence may be half the real one, and a small one many times too small or of the wrong sign.", "Spin–orbit coupling, which is left out, may change the gap and this spectrum.", "The onsets share the error of HSE06's gap. In our tests on 44 magnetic insulators of 3d metals, HSE06 missed the measured gap, mostly an edge of absorption, by 0.7 eV on average, and was usually too wide.", "The remaining notes are on the crystal's structure and ground state.", "In our tests on five chlorides and bromides, the gap in r²SCAN with a U was up to 1.5 eV too narrow.", "r²SCAN+U+rVV10 can choose the wrong magnetic order, or give one to a crystal that really has none.", "With a U, an order of the d orbitals can distort a crystal far more than it really does."], "caution": "Some of these results are doubtful; see the notes after them.", "structure": {"cell": {"a": 6.626, "b": 6.642, "c": 9.148, "alpha": 89.05, "beta": 88.63, "gamma": 60.44}, "sites": [["Fe", "1a", 0, 0, 0], ["Fe", "1a", 0.3247, 0.3224, 0.5342], ["In", "1a", 0.6649, 0.6582, 0.257], ["Br", "1a", 0.0159, 0.6421, 0.1125], ["Br", "1a", 0.3344, 0.6649, 0.4538], ["Br", "1a", 0.3464, 0.9993, 0.1028], ["Br", "1a", 0.6442, 0.3329, 0.1109], ["Br", "1a", 0.6658, 0.9775, 0.4529], ["Br", "1a", 0.9797, 0.3285, 0.4523], ["Cl", "1a", 0.3185, 0.3221, 0.767], ["Cl", "1a", 0.9854, 0.9801, 0.7635]], "relaxed_in": "r²SCAN+U+rVV10 (U = 2.5 eV on Fe)", "starting_structure": "a calculated one from the Alexandria database"}, "values": {"refractive_index_at_long_wavelengths": 1.98, "electronic_permittivity": 3.93, "refractive_index_at_589_nm": 2.15, "refractive_index_at_589_nm_by_polarisation": {"at 56° from b": 2.11, "at 26° from a": 2.15, "at 20° from c": 2.2}, "birefringence_at_long_wavelengths": 0.034, "birefringence_at_589_nm": 0.09, "abbe_number": null, "onset_of_direct_absorption_at_1_per_μm_eV": 1.59, "onset_above_band_gap_eV": 0.18, "onset_of_direct_absorption_at_10_per_μm_eV": 2.88, "direct_absorption_at_589_nm_per_μm": 0.2, "efficiency_of_an_ideal_solar_cell_0.5_μm_thick_by_direct_absorption_percent": 16.8}, "ground_state": {"method": "r²SCAN+U+rVV10", "program": "dft", "energy_above_hull_meV_per_atom": 143, "magnetic_order": "antiferromagnetic"}, "notes_on_the_results": {"notes": ["Every transition is moved up by 0.51 eV, which makes the least direct gap 1.53 eV, as in HSE06. The band gap in HSE06 is 1.41 eV, and without phonons nothing is absorbed between the two.", "The transition across r²SCAN+U+rVV10's least direct gap is forbidden or nearly so: its Kane energy 2|p|²/m is under 0.01 eV. No transition at that point up to 3.0 eV higher has a mean Kane energy of 1 eV.", "Some polarisation reaches 1 per μm at 1.57 eV, but from 1.84 to 2.14 eV none does, and only at 2.40 eV do they all. The first polarisation lies at 52° from a and the last at 16° from a, 40° apart. In between, the strongest absorption falls back to 0.11 per μm, at 2.01 eV.", "Up to 9 eV, the mean ε₂, smoothed by 0.1 eV, has peaks of 2.4 at 3.2 eV, 2.5 at 6.5 eV and 2.7 at 7.1 eV.", "Light of 589 nm lies above the direct gap, so the index there is the real part of a complex one, which we haven't tested and which can change fast with the wavelength. The mean index rises by 0.1251 from 656 to 486 nm, for an Abbe number of 9.2, which doesn't count, since the crystal absorbs at or near those wavelengths.", "Sunlight (AM1.5G) offers 32.6 mA/cm² above the band gap of 1.41 eV, of which a film 500 nm thick on a mirror, with no reflection at its front, absorbs 16.7 by direct transitions. With only the radiative loss of a perfect absorber with that gap, a film's efficiency would be 16.8%.", "A weaker band lies below the main absorption, and the onset at 1 per μm may be either's.", "The remaining notes are on the crystal's structure and ground state.", "The crystal's relaxation began in space group P-3 with 11 atoms in the primitive cell, and didn't keep that symmetry."]}, "run_times": {"this_property": ["HSE06 single point with band energies, 2 runs (22 atoms, 12 k-points, bands at 4 k-points, spin-polarised): 79 to 95 s each on 32 vCPUs (Intel Xeon).", "PBEsol+U single point, 2 runs (22 atoms, 8 k-points, spin-polarised): 14 to 17 s each on 4 vCPUs (Intel Xeon).", "PBEsol+U search for the lowest filling of the orbitals (22 atoms, 8 k-points, spin-polarised, light settings): 78 s on 4 vCPUs (Intel Xeon).", "r²SCAN+U+rVV10 single point with independent-particle optics (22 atoms, 60 k-points, 242 bands, k·p interpolation between the k-points, spin-polarised): 6.2 min on 16 vCPUs (Intel Xeon).", "r²SCAN+U+rVV10 single point with independent-particle optics (22 atoms, 60 k-points, 1 k-point for the optics, 56 empty bands, spin-polarised): 6.7 min on 16 vCPUs (Intel Xeon).", "Together these used 5.1 vCPU-hours."]}}